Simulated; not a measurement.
{"formula": "K2AcPuO6", "space_group": "P2_1/c", "property": "Bader charges", "method": {"name": "r²SCAN+U (U = 1 eV on Pu), with Bader's analysis of the density", "program": "our DFT code", "known_error": "In our tests on over 100 crystals, our DFT code's and VASP's mean charges of an element differed by 0.01 e in the median, and by about 0.3 e at most, in perchlorates, where our DFT code's match a calculation with all the electrons."}, "notes": ["A Bader charge is not an oxidation state: in a salt it's usually smaller, and in an alloy it also counts how the atoms share the space.", "Our own script averages the atoms' charges, and gives any maximum of the density on a bond between two like atoms of a non-metal or metalloid to those atoms.", "The values leave out spin–orbit coupling.", "The remaining notes are on the crystal's structure and ground state.", "With spin–orbit coupling a gap in r²SCAN+U is usually too narrow, so it needn't be nearer the real one than the gap without.", "r²SCAN+U can choose the wrong magnetic order, or give one to a crystal that really has none."], "caution": "The crystal's structure or ground state is in some doubt; see the notes after the results.", "structure": {"cell": {"a": 6.232, "b": 6.235, "c": 10.784, "beta": 125.13}, "sites": [["K", "4e", 0.2536, 0.0186, 0.7505], ["Ac", "2a", 0, 0, 0], ["Pu", "2d", 0.5, 0, 0.5], ["O", "4e", 0.2185, 0.0113, 0.2764], ["O", "4e", 0.2757, 0.6945, 0.029], ["O", "4e", 0.3392, 0.2447, 0.0308]], "relaxed_in": "r²SCAN+U (U = 1 eV on Pu)", "starting_structure": "a calculated one from the Alexandria database"}, "values": {"mean_charges_e": {"K": 0.86, "Ac": 2.31, "Pu": 2.77, "O": -1.13}, "mean_basin_volumes_Å3": {"K": 19.2, "Ac": 22.0, "Pu": 13.0, "O": 16.3}}, "ground_state": {"method": "r²SCAN+U", "program": "our DFT code", "energy_above_hull_meV_per_atom": 15, "magnetic_order": "antiferromagnetic"}, "notes_on_the_results": {"notes": ["The remaining notes are on the crystal's structure and ground state.", "The ground state's moments on plutonium are the spins alone, without the orbital moments that spin–orbit coupling brings. The real moments on plutonium, and their order, may be quite different, or they may vanish.", "The ground state's band edges weren't searched for again with spin–orbit coupling, so its gap with that may be too wide."]}, "run_times": {"this_property": ["Our DFT code, r²SCAN+U single point with Bader charges (40 atoms, 54 k-points, spin-polarised): 45 s on 16 vCPUs (AMD EPYC)."]}}